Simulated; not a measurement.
{"formula": "CrB4", "space_group": "Pnnm", "property": "Seebeck coefficient against doping and temperature", "of": {"carriers": "electrons"}, "method": {"name": "Boltzmann equation at a constant relaxation time, on HSE06's bands with spin–orbit coupling, as our own script fitted them to its levels and r²SCAN's", "program": "The DFT code and BoltzTraP2 26.3.1", "known_error": "In our tests on five undoped semimetals at 300 K, it had the wrong sign in two, and missed the measured coefficients by 8 to 79 μV/K, while it gave another, Fe₂VAl, a false gap of about 1 eV. Our only test on a doped crystal whose bands overlap by over 0.1 eV in r²SCAN was Cu₃SbSe₄, which is really a semiconductor, and there it missed measured coefficients by up to 370 μV/K."}, "notes": ["BoltzTraP2 interpolated the bands from 626 k-points that symmetry leaves distinct, and misses further points near the edges by about 15 meV.", "Each mass is that of one parabolic band with as many electrons and the same conductivity or Seebeck coefficient. Those are of the electrons alone, and count the undoped crystal's own among them.", "The values without an axis are for grains of all orientations side by side.", "While one sign of carrier conducts, the coefficient depends on how the relaxation time changes with energy, and not on its length. The second set of values has scattering in proportion to the density of states, which in doped crystals missed measurements by more, nearly always falling short, and sometimes had the wrong sign. Among undoped semimetals it had the measured sign in CoSi, NbP, NbAs and TaAs, but on r²SCAN's bands not in Fe₂VAl.", "Doping only moves the Fermi level in the static crystal's bands, which is crude at 10²¹ per cm³. Phonon drag and polarons are left out, and whether the crystal can be so doped or so heated isn't calculated."], "caution": "Some of these results are doubtful; see the notes after them.", "values": {"seebeck_coefficient_microvolt_per_K": null}, "structure": {"cell": {"a": 4.705, "b": 5.445, "c": 2.846}, "sites": [["Cr", "2a", 0, 0, 0], ["B", "4g", 0.1633, 0.3683, 0], ["B", "4g", 0.2256, 0.6804, 0]], "relaxed_in": "r²SCAN", "starting_structure": "a calculated one from the Materials Project"}, "ground_state": {"method": "r²SCAN", "program": "dft", "energy_above_hull_meV_per_atom": 0, "magnetic_order": "none"}, "notes_on_the_results": {"notes": ["The fit to HSE06's levels misses by more than our check allows. The interpolation misses further points near the edges by about 15 meV, which is more than our check allows. So the figures are only a guide, and aren't counted as this crystal's values.", "The bands are r²SCAN's, corrected by a fit to HSE06's own levels at 113 k-points. Near the edges the fit misses a point that is left out of it by about 37 meV, on average.", "The bands have an overlap of 0.34 eV, against an overlap of 0.51 eV in r²SCAN with spin–orbit coupling. A narrow gap or an overlap can change much with the method, and these results with it.", "Within 0.3 eV of their bottom, the conduction bands have minima at a point near k = (0.17, 0.14, 0.04) (4 valleys). Here k is in the reciprocal axes of the conventional cell. Near the valence band's top the fit misses one of HSE06's own levels by 39 meV. Valleys with a barrier of under 15 meV between them count as one.", "If the real crystal has a gap, even HSE06 may leave it too narrow or closed, since the structure was relaxed without one, which can move the bonds that set it.", "The undoped crystal's own electrons and holes change the coefficient by 10 μV/K or more up to 10²⁰ per cm³ at 300 K, up to 10²¹ at 600 K and up to 10²¹ at 900 K, and the second set's often at heavier doping and lower temperature too. Those values hang on the overlap, and on giving electrons and holes the same relaxation time.", "The undoped values hang on the overlap, and the coefficient above all on the assumption that electrons and holes have the same relaxation time.", "The highest power factor is sought among the dopings of 10¹⁷ to 10²¹ per cm³ that give the coefficient the carriers' own sign, and leave the Fermi level within 0.5 eV of the overlap. At 300, 600 and 900 K it is still rising at one of those limits. At 300, 600 and 900 K its coefficient is under 100 μV/K in size, so the carriers' own conduction of heat would leave a poor thermoelectric."]}, "run_times": {"this_property": ["r²SCAN+SOC single point with band energies, 8 runs (10 atoms, 720 k-points): from 22 s (bands at 28 k-points) to 32 s (bands at 105 k-points) on 16 vCPUs, summing to 3.7 min.", "Gaussian-process model of a hybrid's correction to the bands, 5 runs: 2 s each on 4 vCPUs (Intel Xeon), summing to 10 s.", "HSE06+SOC single point with band energies, 4 runs (10 atoms, 108 k-points, light settings): from 5.4 min (bands at 20 k-points) to 7.2 min (bands at 25 k-points) on 16 vCPUs, summing to 25 min.", "BoltzTraP2, band interpolation and Boltzmann transport (10 atoms, 5 bands, 626 irreducible k-points): 9 s on 4 vCPUs (Intel Xeon).", "BoltzTraP2, band interpolation and search for valleys (10 atoms, 5 bands, 626 irreducible k-points): 6 s on 4 vCPUs (Intel Xeon).", "Together these used 7.8 vCPU-hours."]}}